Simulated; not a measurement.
{"material": "anatase TiO₂ with 4 interstitial H and 1 Ti vacancy in 8 formula units, in the lowest arrangement found, stress-free", "wanted": "its permittivity, soft modes and gap, as a capacitor's dielectric", "series": ["anatase TiO₂ with n times 4 interstitial H and 1 Ti vacancy, in the lowest arrangement found, stress-free: the share changes"], "method": "Plane-wave PAW DFT in VASP 6.6.1 (a patched build, r10), at 0 K and without spin, in a neutral periodic cell, Ti₇H₄O₁₆. It has a cutoff of 600 eV, mostly the GW potentials, a correction for Pulay stress, and 8 k-points, moved a quarter of a step off Γ. The learned potential PET-MAD relaxed a sample of 640 distinct arrangements of the added and missing atoms. It then searched for distortions from 222 shaken starts, and PBEsol relaxed its lowest 6 minima and went on from the lowest. The arrangements had two searches, of which the second and longer favoured symmetric ones, and replaced the first only if PBEsol put it 3 meV per formula unit lower. Each functional relaxed the atoms and the lattice itself, and went on downhill wherever a vibration at Γ was unstable, alone or with a strain, whose stiffness was taken from the learned potential. So only distortions with this cell's period were tried. Force constants are by central differences: along all 78 directions in PBEsol, and along the soft and polar ones (18 in r²SCAN+rVV10 and 24 in the LDA) in the others, with PBEsol's between the rest. Optical permittivities and Born charges are by perturbation theory, which VASP doesn't have for meta-GGAs. So each permittivity that is labelled r²SCAN+rVV10 has that functional's structure and forces, but PBEsol's optical part and Born charges on that structure. For fields of 1 MV/cm, the atoms are relaxed at fixed strain under the field's forces on their zero-field Born charges, with the symmetry that the field leaves. Gaps are on a finer mesh through Γ. A hybrid's is for the r²SCAN+rVV10 structure, as PBEsol's gap there plus the hybrid's change from it on a coarse mesh. The dielectric-dependent hybrid is PBE0 with its share of exact exchange set to 1 over PBEsol's mean optical permittivity there.", "definitions": "Permittivities are relative and at fixed strain, for one domain with classical ions at 0 K, and have no part from moving walls, hopping defects or carriers. a, b and c are the conventional axes of the ideal anatase structure, as this cell deforms them. Where it shears them, values along a, b and c are along the three perpendicular directions that lie nearest to them. A mean is a third of the trace. A numerical range is for every force constant being 0.1 eV/Å² stiffer or softer, and a permittivity is given as over a value where a direction that carries a dipole is too flat to resolve. The permittivity between two fields is the change in electric displacement over the change in field, each applied to the relaxed cell. An axis's soft mode is the lowest transverse vibration that gives at least a tenth of the ions' permittivity along it, or else the one that gives most. Where several give about a tenth, a slight change in the forces can change which that is. A negative frequency is an imaginary one. A polar distortion is one that allows a polarisation which the ions on their ideal sites wouldn't, and may be only a dopant's off-centring. Shifts are from the nearest ideal sites, less the anions' mean shift. Their polarisation has no part from the electrons, and includes that of the atoms that move around a dopant or vacancy, which isn't ferroelectricity. Space groups hold within 0.012 Å, and coordinations are Hoppe's effective ones. A cell's framework is the bonds of the cations on Ti's sites, up to 1.3 times each one's mean length. The cell counts as its phase while it keeps most of the ideal framework's bonds, gains few others, and keeps roughly its shape, so it may be tilted, distorted, or rebuilt around a dopant.", "known_errors": ["Against measurements, where the first method is judged by marks that were set beforehand. In these checks alone, a cell with any polar distortion counts as having a 1/ε of 0, since none of the measured crystals is ferroelectric.", "1/ε of rutile, anatase, SnO₂ and GeO₂ at room temperature, in r²SCAN+rVV10, PBEsol and the LDA: 7 values are off by a mean 27%, 31% and 21%, or with signs −23%, −31% and −19% (mark 20%). That misses.", "1/ε of rutile, titanates and BaZrO₃ under 50 K, in r²SCAN+rVV10, PBEsol and the LDA: 6 values are off by a mean 32%, 49% and 31%, or with signs −27%, −49% and −2.7% (mark 20%). That misses.", "1/ε between undoped oxides or their axes, in r²SCAN+rVV10, PBEsol and the LDA: 20 changes are off by 23%, 24% and 26% of their mean size (mark 50%); the sign is right in 20, 20 and 20 of 20 (mark 80%). That passes. Scored again afterwards, with each polar cell's own permittivity: 20 changes are off by 24%, 26% and 26% of their mean size; the sign is right in 20, 19 and 20 of 20.", "1/ε with doping or alloying, in rutile, perovskites and MgO, where Al in rutile has only a sign, in r²SCAN+rVV10, PBEsol and the LDA: 7 changes are off by 132%, 122% and 136% of their mean size (mark 50%); the sign is right in 8, 5 and 7 of 10 (mark 80%). That misses. Scored again afterwards, with each polar cell's own permittivity: 7 changes are off by 62%, 72% and 63% of their mean size; the sign is right in 8, 6 and 7 of 10.", "SrTiO₃'s permittivity between ±1 MV/cm at room temperature, from a fit that is probably extrapolated, and which of two directions in rutile a field lowers more, in r²SCAN+rVV10, PBEsol and the LDA: 1 value is off by 39%, 54% and 17%, or with signs 39%, 54% and 17% (mark 30%); the sign is right in 1, 1 and 1 of 1 (mark 100%). That misses.", "Undoped oxides' soft modes at room temperature, in r²SCAN+rVV10, PBEsol and the LDA: 11 values are off by a mean 17%, 27% and 15%, or with signs −14%, −27% and −9% (mark 15%). That misses.", "Undoped oxides' lattice constants at room temperature, in r²SCAN+rVV10, PBEsol and the LDA: 12 values are off by a mean 0.2%, 0.3% and 1.2%, or with signs −0.2%, −0.3% and −1.2% (mark 0.5%). That passes.", "Undoped oxides' optical permittivity, which for the first method is PBEsol's on its structure, in r²SCAN+rVV10, PBEsol and the LDA: 7 values are off by a mean 15%, 16% and 15%, or with signs 15%, 16% and 15% (mark 10%). That misses.", "Undoped oxides' gaps, mostly optical ones, in HSE06, the dielectric-dependent hybrid, r²SCAN+rVV10, PBEsol and the LDA: 18 values are off by a mean 8%, 6%, 29%, 42% and 40%, or with signs −2.6%, 3.0%, −29%, −42% and −40% (mark 10%); 11 changes are off by 38%, 20%, 38%, 48% and 43% of their mean size (mark 50%); the sign is right in 10, 11, 10, 9 and 10 of 11 (mark 80%). That passes.", "A ferroelectric cell's permittivity is that of one frozen domain. So a dopant or strain that makes it more polar can lower it here, and yet raise it at room temperature, by bringing the Curie point nearer. No such permittivity has a check against measurements.", "A finer k-mesh moved a soft mode's force constant by up to 0.1 eV/Å² in rutile, anatase and SrTiO₃, which is about 3% of a permittivity of 100, and 30% of one of 1,000. Equivalent axes can differ by as much. Four cases were repeated whole on finer meshes, which moved their gaps by under 1%.", "In the first 63 repeats in Quantum ESPRESSO, with other potentials, PBEsol's 1/ε differed by a median 3%. Soft crystals differed more: KTaO₃'s permittivity was about 330 here and 2,500 there, and BaO's 109 and 75.", "A doped cell is one arrangement, and not an average over them. So the arrangement, and the cell's shape, can decide the sign of a change, and of a trend with the share.", "The learned potential slightly favours polar forms. Of the first 135 cells that were searched again from another seed, two ended lower, by 1 and 4 meV per formula unit. "], "static_permittivity_along_a_b_c": {"r²SCAN+rVV10": [44.8, 44.8, 18.5], "PBEsol": [48.3, 46.5, 19.6], "LDA": [41.5, 38.8, 19.1]}, "mean_static_permittivity": {"r²SCAN+rVV10": 36.1, "PBEsol": 38.1, "LDA": 33.1}, "optical_permittivity_along_a_b_c": {"PBEsol on the r²SCAN+rVV10 structure": [6.28, 5.94, 5.25], "PBEsol": [6.32, 5.94, 5.27], "LDA": [6.46, 6.02, 5.33]}, "along a (the most polarisable axis in PBEsol)": {"static_permittivity's_numerical_range": {"r²SCAN+rVV10": [44.0, 45.7], "PBEsol": [47.2, 49.4], "LDA": [40.8, 42.3]}, "permittivity_between_fields_of_±1_MV_per_cm": {"r²SCAN+rVV10": 44.6, "PBEsol": 48.2, "LDA": 41.3}, "polarisation_gained_in_each_field_uC_per_cm2": {"r²SCAN+rVV10": [3.8, 3.93], "PBEsol": [4.1, 4.26], "LDA": [3.56, 3.57]}, "energy_stored_in_each_field_J_per_cm3": {"r²SCAN+rVV10": [1.89, 1.96], "PBEsol": [2.03, 2.14], "LDA": [1.77, 1.78]}}, "soft_mode_along_a_b_c_per_cm": {"r²SCAN+rVV10": [273, 147, 290], "PBEsol": [262, 138, 283], "LDA": [271, 155, 368]}, "its_share_of_the_ions'_permittivity": {"r²SCAN+rVV10": [0.15, 0.13, 0.11], "PBEsol": [0.11, 0.17, 0.1], "LDA": [0.13, 0.15, 0.12]}, "the_cell's_lowest_and_highest_optical_vibration_per_cm": {"PBEsol": [70, 3179]}, "gap_eV": {"r²SCAN+rVV10": 2.56, "PBEsol": 2.18, "LDA": 2.18, "HSE06": 3.71, "dielectric-dependent hybrid": 3.73}, "dielectric-dependent_hybrid's_share_of_exact_exchange": 0.172, "space_group": {"r²SCAN+rVV10": "P1, whose arrangement is itself polar", "PBEsol": "P1, whose arrangement is itself polar", "LDA": "P1, whose arrangement is itself polar"}, "a_b_c_A": {"r²SCAN+rVV10": [3.737, 3.818, 9.635], "PBEsol": [3.724, 3.804, 9.697], "LDA": [3.686, 3.758, 9.596]}, "angles_deg": {"r²SCAN+rVV10": [89.5, 90.1, 90.3], "PBEsol": [89.5, 89.9, 90.5], "LDA": [89.6, 89.8, 90.6]}, "volume_per_formula_unit_A3": {"r²SCAN+rVV10": 34.36, "PBEsol": 34.33, "LDA": 33.22}, "mean_polar_shift_of_Ti_along_a_b_c_A": {"r²SCAN+rVV10": [0.008, -0.021, -0.026], "PBEsol": [0.005, -0.022, -0.022], "LDA": [0.0, -0.021, -0.018]}, "polarisation_of_the_ions'_shifts_by_formal_charges_uC_per_cm2": {"r²SCAN+rVV10": 4.5, "PBEsol": 4.4, "LDA": 5.1}, "what_explains_them_in_r²SCAN+rVV10": {"by_element": {"Ti": {"mean_bond_A": 1.935, "shortest_bond_A": 1.78, "coordination": 5.6, "largest_shift_A": 0.16, "mean_PBEsol_born_charge_along_a_b_c_e": [6.41, 6.02, 5.11]}, "O": {"largest_shift_A": 0.5, "mean_PBEsol_born_charge_along_a_b_c_e": [-3.01, -2.81, -2.36]}, "H": {"mean_bond_A": 0.983, "shortest_bond_A": 0.98, "coordination": 1.0, "largest_shift_A": 0.84, "mean_PBEsol_born_charge_along_a_b_c_e": [0.83, 0.72, 0.52]}}, "framework's_bonds": {"ideal": 42, "lost": 0, "new": 0}, "valence_edge": {"over_the_mean_potential_at_the_oxygen_cores_eV": 122.51, "elements'_shares": {"O": 0.98}}, "conduction_edge": {"over_the_mean_potential_at_the_oxygen_cores_eV": 125.07, "elements'_shares": {"Ti": 0.98}}}, "changes": {"from": "anatase TiO₂, stress-free", "1000 over the mean static permittivity": {"r²SCAN+rVV10": 6.7, "PBEsol": 6.9, "LDA": 7.8, "methods_agree_on_the_sign": "yes"}, "the permittivity between fields of ±1 MV/cm along the most polarisable axis": {"r²SCAN+rVV10": -12.7, "PBEsol": -14.4, "LDA": -11.8, "methods_agree_on_the_sign": "yes"}, "the gap, in eV": {"r²SCAN+rVV10": 0.01, "PBEsol": 0.04, "LDA": 0.07, "HSE06": 0.02, "dielectric-dependent hybrid": 0.23, "methods_agree_on_the_sign": "too close to tell"}}, "r²SCAN+rVV10_structure": {"cell_A": [[3.727, 3.807, 0.016], [3.747, -3.828, -0.019], [0.005, -0.043, -9.635]], "fractional_positions": {"Ti": "0.9960 0.5143 0.5101; 0.2722 0.2329 0.2464; 0.0037 0.9990 0.9988; 0.2637 0.7743 0.7553; 0.7426 0.2527 0.7625; 0.7367 0.7705 0.2521; 0.4974 0.5093 0.9993", "O": "0.9421 0.4333 0.2844; 0.9778 0.5285 0.7015; 0.0118 0.0201 0.7971; 0.5509 0.0499 0.2704; 0.2577 0.2468 0.0440; 0.2590 0.2817 0.4506; 0.5098 0.0029 0.7411; 0.0382 0.9621 0.2098; 0.2772 0.7451 0.5462; 0.2396 0.7441 0.9581; 0.4906 0.4993 0.7968; 0.7572 0.2330 0.5471; 0.7447 0.7602 0.0414; 0.7733 0.7519 0.4503; 0.7593 0.2635 0.9649; 0.4666 0.5374 0.2093", "H": "0.4163 0.2575 0.5017; 0.4462 0.7529 0.5060; 0.8080 0.3056 0.2771; 0.7714 0.0612 0.5116"}}, "run_times": ["a search with the learned potential PET-MAD (27 atoms): 278 s on 16 vCPUs (Intel Xeon).", "a search with the learned potential PET-MAD (27 atoms): 559 s on 32 vCPUs (Intel Xeon).", "PBEsol relaxation in VASP, 7 runs (27 atoms): 236 to 382 s each on 16 vCPUs (AMD EPYC, Intel Xeon).", "PBEsol forces on displaced atoms in VASP, 8 runs (27 atoms): 649 to 1,394 s each on 16 vCPUs (AMD EPYC, Intel Xeon).", "r²SCAN+rVV10 relaxation in VASP (27 atoms): 963 s on 16 vCPUs (Intel Xeon).", "PBEsol permittivity and Born charges by perturbation theory in VASP, 2 runs (27 atoms): 747 to 965 s each on 16 vCPUs (AMD EPYC, Intel Xeon).", "r²SCAN+rVV10 forces on displaced atoms in VASP, 6 runs (27 atoms): 558 to 1,217 s each on 16 vCPUs (AMD EPYC, Intel Xeon).", "r²SCAN+rVV10 relaxation under constant forces in VASP, 2 runs (27 atoms): 512 to 970 s each on 16 vCPUs (AMD EPYC, Intel Xeon).", "r²SCAN+rVV10 levels on a fine mesh in VASP (27 atoms): 347 s on 16 vCPUs (Intel Xeon).", "PBEsol relaxation under constant forces in VASP, 2 runs (27 atoms): 239 to 250 s each on 16 vCPUs (AMD EPYC).", "PBEsol levels on a fine mesh in VASP, 2 runs (27 atoms): 349 to 369 s each on 16 vCPUs (AMD EPYC).", "LDA relaxation in VASP (27 atoms): 144 s on 16 vCPUs (Intel Xeon).", "LDA forces on displaced atoms in VASP, 5 runs (27 atoms): 177 to 808 s each on 16 vCPUs (AMD EPYC, Intel Xeon).", "LDA permittivity and Born charges by perturbation theory in VASP (27 atoms): 743 s on 16 vCPUs (AMD EPYC).", "LDA relaxation under constant forces in VASP, 2 runs (27 atoms): 114 to 133 s each on 16 vCPUs (AMD EPYC).", "LDA levels on a fine mesh in VASP (27 atoms): 309 s on 16 vCPUs (AMD EPYC).", "HSE06 single point in VASP (27 atoms): 440 s on 32 vCPUs (Intel Xeon).", "dielectric-dependent hybrid single point in VASP (27 atoms): 562 s on 32 vCPUs (AMD EPYC)."]}